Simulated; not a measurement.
{"formula": "Rb2GeBr5Cl", "space_group": "I4mm", "property": "band gap", "method": {"name": "HSE06, without phonons or spin–orbit coupling, but for the values that name the coupling", "program": "dft", "known_error": "In our tests on 31 oxides and halides of Zn, Cd, Ga, In, Ge, Sn or Sb, HSE06's gap was nearly always narrower than the measured one, by 0.55 eV on average."}, "structure": {"cell": {"a": 7.309, "c": 10.26}, "sites": [["Rb", "4b", 0, 0.5, 0], ["Ge", "2a", 0, 0, 0.2483], ["Br", "2a", 0, 0, 0.4913], ["Br", "8c", 0.2407, 0.2407, 0.2493], ["Cl", "2a", 0, 0, 0.0227]], "relaxed_in": "r²SCAN+rVV10", "starting_structure": "a calculated one from the Alexandria database"}, "values": {"band_gap_eV": 1.73, "gap_type": "direct", "valence_top_at": "Γ", "conduction_bottom_at": "Γ", "least_direct_gap_eV": 1.73, "band_gap_with_spin_orbit_eV": 1.67}, "ground_state": {"method": "r²SCAN+rVV10", "program": "dft", "energy_above_hull_meV_per_atom": 4, "band_gap_eV": 0.99, "magnetic_order": "none"}, "notes_on_the_results": {"notes": ["The gap with spin–orbit coupling is HSE06's, less the 0.06 eV that the coupling takes from the gap in r²SCAN on this structure."]}, "run_times": {"this_property": ["HSE06 single point with band energies (9 atoms, 75 k-points, bands at 6 k-points): 53 s on 16 vCPUs (Intel Xeon).", "r²SCAN single point, 2 runs (9 atoms): 10 s (75 k-points) and 12 s (5×5×5 k-mesh) on 4 vCPUs (Intel Xeon).", "r²SCAN single point with band energies, 2 runs (9 atoms, 75 k-points): 10 s (bands at 3 k-points) and 16 s (bands at 37 k-points) on 4 vCPUs (Intel Xeon).", "r²SCAN+SOC single point with band energies (9 atoms, 75 k-points, with a search for the band edges over many further k-points): 35 s on 16 vCPUs (Intel Xeon).", "Together these used 27 vCPU-minutes.", "Of these, the runs added for a study of the band edges with spin–orbit coupling (methods run: r²SCAN, r²SCAN+SOC) used 13 vCPU-minutes.", "A calculation may also rest on runs that weren't added for it."]}}